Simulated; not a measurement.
{"formula": "CsFe(SeO4)2", "space_group": "P-3m1", "property": "infrared spectrum", "method": {"name": "r²SCAN+U (U = 2.5 eV on Fe), from the harmonic vibrations at Γ and the Born charges, with those charges from Berry phases, and with the electronic permittivity in HSE06", "program": "dft", "known_error": "In our tests of r²SCAN on 200 measured infrared and Raman lines of 41 crystals, half of the frequencies were within 1.6% and nine in ten within 7%, soft ones worst, but no intensity was compared with a measurement; none of those tests was on a magnet."}, "notes": ["In our tests HSE06's electronic permittivity was 5% below the measured one in MnO, and 7 to 25% below PBEsol+U's in four oxides.", "By symmetry, the optical modes are 4A1g + 5Eg, seen in Raman spectra alone; 5A2u + 6Eu, seen in infrared spectra alone; and A1u + A2g, seen in neither.", "Only a few kinds of bond are examined in naming a mode's motion, so it may also stretch others.", "The magnetic order has less symmetry than the atoms, and the modes are averaged over its domains, so any splitting that it causes is left out.", "The lines are at their harmonic, transverse frequencies, and a negative one is imaginary. Stability away from Γ wasn't calculated. Intensities are areas, averaged over directions and for a mole of the formula as it's written. A relative one has the largest as 100, and is null where symmetry forbids the line. Brackets give the direction of the field that is absorbed. Only the main shares of the kinetic energy are given.", "The remaining notes are on the crystal's structure and ground state.", "In our tests on oxides, the gap in r²SCAN with a U missed measured ones by 0.5 eV on average, and was about as often too wide as too narrow.", "r²SCAN+U can choose the wrong magnetic order, or give one to a crystal that really has none."], "caution": "Some of these results are doubtful; see the notes after them.", "values": {"infrared_active_lines": 11, "strongest_line_cm-1": null, "as_calculated_for_the_unstable_structure": {"strongest_line_cm-1": 840, "its_intensity_km_per_mol": 5198, "total_intensity_km_per_mol": 9060, "highest_polar_longitudinal_frequency_cm-1": 979, "lines": [{"frequency_cm-1": -128, "symmetry": "A2g", "relative_intensity": null, "raman_active": false, "kinetic_energy": "O 100%", "motion": "turns SeO₄ groups"}, {"frequency_cm-1": -76, "symmetry": "Eg", "relative_intensity": null, "raman_active": true, "kinetic_energy": "O 88%", "motion": "turns SeO₄ groups"}, {"frequency_cm-1": 41, "symmetry": "A1u", "relative_intensity": null, "raman_active": false, "kinetic_energy": "O 100%", "motion": "turns SeO₄ groups"}, {"frequency_cm-1": 59, "symmetry": "Eu (⊥ c)", "relative_intensity": 0, "raman_active": false, "kinetic_energy": "Cs 71%"}, {"frequency_cm-1": 67, "symmetry": "A2u (∥ c)", "relative_intensity": 0, "raman_active": false, "kinetic_energy": "Cs 72%"}, {"frequency_cm-1": 138, "symmetry": "Eg", "relative_intensity": null, "raman_active": true, "kinetic_energy": "O 66%, Se 34%", "motion": "shifts SeO₄ groups"}, {"frequency_cm-1": 143, "symmetry": "Eu (⊥ c)", "relative_intensity": 0, "raman_active": false, "kinetic_energy": "O 95%", "motion": "turns SeO₄ groups"}, {"frequency_cm-1": 175, "symmetry": "A1g", "relative_intensity": null, "raman_active": true, "kinetic_energy": "Se 65%, O 35%", "motion": "shifts SeO₄ groups"}, {"frequency_cm-1": 202, "symmetry": "Eu (⊥ c)", "relative_intensity": 38, "raman_active": false, "kinetic_energy": "Fe 62%, O 37%"}, {"frequency_cm-1": 273, "symmetry": "Eu (⊥ c)", "relative_intensity": 0, "raman_active": false, "kinetic_energy": "O 95%", "motion": "bends SeO₄ groups"}, {"frequency_cm-1": 313, "symmetry": "A2u (∥ c)", "relative_intensity": 3, "raman_active": false, "kinetic_energy": "Fe 83%"}, {"frequency_cm-1": 316, "symmetry": "Eg", "relative_intensity": null, "raman_active": true, "kinetic_energy": "O 99%", "motion": "bends SeO₄ groups"}, {"frequency_cm-1": 344, "symmetry": "A2u (∥ c)", "relative_intensity": 6, "raman_active": false, "kinetic_energy": "O 78%, Se 21%", "motion": "bends SeO₄ groups"}, {"frequency_cm-1": 389, "symmetry": "A1g", "relative_intensity": null, "raman_active": true, "kinetic_energy": "O 86%", "motion": "bends SeO₄ groups"}, {"frequency_cm-1": 391, "symmetry": "Eg", "relative_intensity": null, "raman_active": true, "kinetic_energy": "O 65%, Se 35%", "motion": "bends SeO₄ groups"}, {"frequency_cm-1": 418, "symmetry": "Eu (⊥ c)", "relative_intensity": 1, "raman_active": false, "kinetic_energy": "O 53%, Se 33%", "motion": "bends SeO₄ groups"}, {"frequency_cm-1": 824, "symmetry": "Eg", "relative_intensity": null, "raman_active": true, "kinetic_energy": "O 82%, Se 18%", "motion": "stretches Se–O antisymmetrically"}, {"frequency_cm-1": 840, "symmetry": "Eu (⊥ c)", "relative_intensity": 100, "raman_active": false, "kinetic_energy": "O 82%, Se 17%", "motion": "stretches Se–O antisymmetrically"}, {"frequency_cm-1": 914, "symmetry": "A2u (∥ c)", "relative_intensity": 18, "raman_active": false, "kinetic_energy": "O 92%", "motion": "stretches Se–O"}, {"frequency_cm-1": 925, "symmetry": "A1g", "relative_intensity": null, "raman_active": true, "kinetic_energy": "O 97%", "motion": "stretches Se–O symmetrically"}, {"frequency_cm-1": 925, "symmetry": "A2u (∥ c)", "relative_intensity": 6, "raman_active": false, "kinetic_energy": "O 86%", "motion": "stretches Se–O"}, {"frequency_cm-1": 979, "symmetry": "A1g", "relative_intensity": null, "raman_active": true, "kinetic_energy": "O 81%, Se 19%", "motion": "stretches Se–O antisymmetrically"}]}}, "structure": {"cell": {"a": 5.412, "c": 8.556}, "sites": [["Cs", "1a", 0, 0, 0], ["Fe", "1b", 0, 0, 0.5], ["Se", "2d", "1/3", "2/3", 0.295], ["O", "2d", "1/3", "2/3", 0.1063], ["O", "6i", 0.1672, 0.8328, 0.3569]], "relaxed_in": "r²SCAN+U (U = 2.5 eV on Fe)", "starting_structure": "a calculated one from the Materials Cloud three-dimensional crystals database, as copied in the data set Massive Atomic Diversity"}, "ground_state": {"method": "r²SCAN+U", "program": "dft", "energy_above_hull_meV_per_atom": 46, "magnetic_order": "antiferromagnetic"}, "notes_on_the_results": {"notes": ["No line or strength counts as a value, since the structure is unstable.", "The Born charges, as means over directions and each element's atoms, are 1.35 for Cs, 4.59 for Fe, 4.08 for Se and −1.76 for O. A line's dipole needn't follow from the mean Born charges, since their principal values run from 3.55 to 5.11 for Fe and from −3.78 to −0.95 for O.", "An imaginary frequency means that in r²SCAN+U the crystal would distort along that vibration. Moving the atoms along the vibration at 128i cm⁻¹ would lower the space group to P-3.", "The remaining notes are on the crystal's structure and ground state.", "The crystal lies 46 meV per atom above another structure of this formula, one from Alexandria in space group R-3.", "A non-collinear magnetic order, of which none was calculated, is likely to be lower."]}, "run_times": {"this_property": ["r²SCAN+U finite-difference Γ-point phonons with their ground state (24 atoms, 48 k-points, spin-polarised): 5.7 min on 16 vCPUs (AMD EPYC).", "r²SCAN+U single point with Berry-phase polarisation, 23 runs (24 atoms, 72 k-points, spin-polarised): 17 to 57 s each on 16 vCPUs (AMD EPYC), summing to 14 min.", "HSE06 single point (24 atoms, 12 k-points, spin-polarised): 25 s on 16 vCPUs (AMD EPYC).", "HSE06 DFPT permittivity and Born charges with their ground state (24 atoms, 12 k-points, further k-points of its own for the field's response, spin-polarised): 4.4 min on 32 vCPUs (AMD EPYC).", "Together these used 7.6 vCPU-hours."]}}